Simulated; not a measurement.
{"step": "Ru(CH2CHCH2)2(cod)* → Ru(CH2CHCH2)(CH2CCH2)(cod)* + H*", "covered_by": "CO*, 12 in the cell, or 7.5 a nm²", "abbreviations": {"cod": "1,5-cyclooctadiene, C8H12"}, "face": "Ru(0001)", "about": "Part of a network of reactions for the thermal atomic layer deposition of Ru on itself. The slab was cut from the crystal at rev-vdW-DF2's lattice (a = 2.711, c = 4.276 Å), and is 6.4 Å thick, with its lowest 50% of atoms held. In rev-vdW-DF2's tests of this slab with Cl, CO and an adatom, a finer k-mesh than the energies' moved an energy of adsorption by up to 0.01 eV (0.5%), a wider cell (where the site was the same) by 0.01 eV (0.6%), and more held layers by 0.07 eV (3.3%), where the percentages are of those energies' mean size.", "method": "Plane-wave PAW DFT in our DFT code. rev-vdW-DF2 made the structures and vibrations, from starts that learned potentials proposed, and r²SCAN+rVV10, optB88-vdW and RPBE are single points on those structures. optB88-vdW is close kin to rev-vdW-DF2, so their agreement shows little. RPBE has no dispersion, so it binds large fragments too weakly, to the slab and to each other. A star marks what is adsorbed. Energies are electronic, with no zero-point energy unless they say so. PET-MAD ran with D3 dispersion. The slab is Ru100, with its lowest 50 atoms held, in a cell of 1.59 nm² by 27.5 Å, with a dipole correction. Its k-mesh is 2×2 shifted for structures and 3×3 shifted for energies, which are extrapolated from a Gaussian smearing of 0.2 eV. Each energy had a search for lower electronic states. rev-vdW-DF2's also tested for a magnet, and the other methods have spin only where it found one. In a bond or a structure the slab's atoms are marked (s) and the layer's (l), and z is from the slab's highest atom under the layer alone. Atoms count as bonded within 1.22 times the sum of their covalent radii plus 0.1 Å, and hollows of different stacking aren't told apart. Wavenumbers are with the slab held still, so by the reduced mass the stretch of a bond to one of its atoms is too low, by up to about half where that atom is much the lighter. The layer is held still too, so the stretch of a heavy atom's bond to one of its light atoms can be several times too low. The layer's copies are spectators, and whatever the equation names is added to them. Every structure has that same count, which stay whole on the slab but are arranged anew, and its energy is taken against the layer alone, as its own search arranged it, which needn't be the lowest way. What is added can squeeze the spectators into the rest of a small cell, which can cost more than on a wide face at this coverage. Only a metal atom that is added, bare or in a complex, may bond to spectators, and not if one of its ligands is their like. Any other bond to one counts as another species, and so as another step. Whether such a layer would form, or last at a process's temperature, isn't tested here. Each reactant and product is at its lowest found, in a cell of its own with the whole layer. But Ru(CH2CHCH2)2(cod)* was sought by landing the free molecule, so a lower form may lie behind a barrier. A path may pass through such a form, and the values still count from the given one.", "the_layer_alone_in_rev-vdW-DF2": {"copies_by_their_bonds": {"C to 1 Ru": 9, "C to 3 Ru": 3}}, "search": "The learned potential PET-MAD began 18 scans and 40 guesses with the bonds half made, tried tops in 64 further arrangements of the spectators, and refined the lowest. DFT tried 3 of its lowest paths, and a lower one may exist. Moves between sites, of the spectators too, are taken to be faster than the step.", "known_errors": ["Against 15 barriers of small molecules on Ru, Rh, Ir and NiAl, derived from measurements (three are those of functionals that match molecular beams, one of them RPBE), the mean absolute error was 0.41 eV (46% of the mean size) in rev-vdW-DF2, 0.50 (55%) in r²SCAN+rVV10, 0.35 (39%) in optB88-vdW and 0.16 (18%) in RPBE. On average rev-vdW-DF2 put the 7 from the gas 0.56 eV (77%) too low, the 5 splittings on the surface 0.29 eV (31%) too low and the 3 recombinations 0.28 eV (22%) too high. In rev-vdW-DF2, 29 differences between them of over 0.2 eV (0.87 on average) were 58% off, and 86% had the right sign. So rev-vdW-DF2 missed our pass mark (0.2 eV and 25%, with differences under 50% off and 85% right in sign). RPBE met it. Trends between faces are barely tested. No measured case had a halogen, a precursor or a large ligand, or was on Mo or a silicide.", "In all 26 whole reactions that were checked against tabulated enthalpies (of metal halides, carbonyls and RuO₄), all four methods put the way from the gaseous precursor to the film too far uphill, by a mean 1.6 to 1.9 eV a molecule (47% to 57% of the mean size). Their spread doesn't show this error, and how it's shared among the steps is unknown.", "That check is of clean faces. Among spectators only two values were checked, water's binding among O on Ru and CO's barrier to burning among O on Rh (with 0.44 of a layer, against the measured 0.5), and the mean absolute error was 0.18 eV (20% of the mean size) in rev-vdW-DF2, 0.33 (37%) in r²SCAN+rVV10, 0.18 (21%) in optB88-vdW and 0.27 (30%) in RPBE. These are too few for a pass.", "A lower arrangement may exist. A fragment that is no step's reactant has seldom had such a start.", "Of 161 random states and tops on covered faces, a search twice as long from another seed found one lower by over 0.1 eV for 29 (18%), by 1.12 eV at most, and only a higher one for 25. It found one for 1 of the 2 that had none.", "In 14 random cases with no spin in the narrower cells, VASP's r²SCAN+rVV10 gave the saddles' heights over their two ends within 0.008 eV of this program's on average (1.0% of their mean size), and 0.04 eV at worst."], "outcome": "The top is a saddle that was converged on DFT's forces, with a negative curvature along its mode. DFT relaxations from its two sides gave the structures before and after it. Those could stop at 0.05 eV/Å, so either may be a shelf and no true minimum.", "top_above_the_reactants_eV": {"covered": {"rev-vdW-DF2": 0.49, "r²SCAN+rVV10": 0.57, "optB88-vdW": 0.64, "RPBE": 0.34, "range": "0.30 eV, 59% of their mean size (0.15 eV without RPBE)"}}, "top_above_the_free_molecule_eV": {"covered": {"rev-vdW-DF2": -1.23, "r²SCAN+rVV10": -1.51, "optB88-vdW": -1.07, "RPBE": 2.1, "range": "3.61 eV, 244% of their mean size (0.44 eV without RPBE)", "signs": "differ, but only by RPBE's"}, "clean": {"rev-vdW-DF2": -1.12, "r²SCAN+rVV10": -1.56, "optB88-vdW": -0.94, "RPBE": 1.6}}, "rise_of_the_top_from_the_clean_face_eV": {"rev-vdW-DF2": -0.11, "r²SCAN+rVV10": 0.05, "optB88-vdW": -0.13, "RPBE": 0.5, "range": "0.63 eV, 319% of their mean size (0.18 eV without RPBE)", "signs": "differ"}, "rates": {"about": "By transition-state theory, at kT/h over the highest in free energy of the top and the two sides, with no tunnelling, diffusion or count of equivalent paths. Where two fragments meet, a constant is per site, and is to be multiplied by both coverages. The adsorbate's atoms vibrate harmonically on a rigid slab, with imaginary modes and those under 50 cm⁻¹ raised to that, which understates the entropy of what is loosely bound. They leave out the layer's own vibrations and the entropy of its arrangements. The products apart have no energy here, so no rise to them is counted.", "°C": [200, 300, 400], "forward": {"rev-vdW-DF2_zero_point_change_to_the_top_eV": -0.15, "rev-vdW-DF2_prefactor_over_the_top_at_300_°C_per_s": "6.6e+12", "log10_rate_constant_per_s": {"rev-vdW-DF2": [9.1, 9.8, 10.3], "r²SCAN+rVV10": [8.2, 9.1, 9.7], "optB88-vdW": [7.4, 8.4, 9.2], "RPBE": [10.6, 11.1, 11.4], "range": [3.2, 2.7, 2.2], "range_without_RPBE": [1.7, 1.4, 1.1]}}, "from_the_gas": {"about": "Of an ideal gas that is trapped at every collision, and then either leaves or takes this step, on 15 sites a nm². It assumes a free way to where the path begins, which may be a ready hole in the layer, so the real chance may be orders of magnitude lower.", "collisions_per_site_and_s_at_10_Pa": [4700.0, 4300.0, 4000.0], "log10_chance_per_collision_if_the_way_in_is_free": {"rev-vdW-DF2": [0.0, 0.0, 0.0], "r²SCAN+rVV10": [0.0, 0.0, 0.0], "optB88-vdW": [0.0, 0.0, 0.0], "RPBE": [-25.7, -21.9, -19.2], "range": [25.7, 21.9, 19.2], "range_without_RPBE": [0.0, 0.0, 0.0]}}}, "in_rev-vdW-DF2": {"apart": {"Ru(CH2CHCH2)2(cod)*": "C to 1 Ru (×2)", "H*": "H to 3 Ru"}, "along_the_path": {"before": {"eV_against_the_top_on_the_structures_mesh": -0.46, "parting_C13–H14_Å": 1.14, "bonded": "C to 1 Ru (×3); H to 1 Ru"}, "top": {"eV_against_the_top_on_the_structures_mesh": 0.0, "parting_C13–H14_Å": 1.64, "bonded": "C to 1 Ru (×2); C to 3 Ru; H to 1 Ru"}, "after": {"eV_against_the_top_on_the_structures_mesh": -0.64, "parting_C13–H14_Å": 2.96, "bonded": "C to 1 Ru (×2); C to 3 Ru; H to 3 Ru"}}, "at_the_top": {"bonds_to_the_slab_Å": {"C10–Ru(s)": [2.3], "C13–Ru(s)": [2.11, 2.47, 2.52], "H14–Ru(s)": [1.65], "C15–Ru(s)": [2.27]}, "own_bonds_Å": {"Ru1–C2": 2.2, "Ru1–C5": 2.19, "C2–C5": 1.42, "Ru1–C7": 2.28, "C5–C7": 1.4, "Ru1–C10": 2.28, "Ru1–C13": 2.3, "C10–C13": 1.47, "Ru1–C15": 2.45, "C13–C15": 1.46, "Ru1–C18": 2.26, "Ru1–C20": 2.24, "C18–C20": 1.4, "C20–C22": 1.51, "C22–C25": 1.54, "Ru1–C28": 2.21, "C25–C28": 1.52, "Ru1–C30": 2.2, "C28–C30": 1.41, "C30–C32": 1.51, "C18–C35": 1.52, "C32–C35": 1.55}, "bader_charge_e": 0.28, "bader_charges_e": {"Ru1": 0.74, "C2": -0.1, "C5": -0.06, "C7": -0.1, "C10": -0.28, "C13": -0.25, "C15": -0.24, "C18": -0.12, "C20": -0.08, "C22": 0.06, "C25": 0.05, "C28": -0.09, "C30": -0.09, "C32": 0.05, "C35": 0.04}, "work_function_eV": {"the_layer_alone": 6.45, "with_it": 5.07}, "wavenumbers_cm-1": "876i 38 43 64 79 86 98 148 168 199 205 211 226 243 249 268 274 288 300 313 320 345 364 376 381 395 415 438 472 489 502 547 564 680 684 695 740 761 775 786 791 798 824 828 840 860 868 879 881 894 903 925 957 964 979 979 988 996 1005 1011 1053 1065 1086 1150 1167 1179 1197 1199 1213 1220 1225 1241 1285 1290 1321 1325 1362 1363 1380 1393 1398 1428 1432 1444 1460 1466 1470 1486 1499 1904 2903 2911 2956 2962 2968 2973 2978 2992 2995 3001 3009 3023 3034 3035 3036 3051 3057 3101 3114 3119 3135", "to_the_nearest_spectators_Å": ["H12–O(l) 2.24", "H9–O(l) 2.43", "H36–O(l) 2.63"], "structure_Å": "Ru1 0.00 0.00 3.99; C2 -1.63 -1.18 4.88; H3 -1.76 -0.91 5.93; H4 -1.59 -2.26 4.69; C5 -2.15 -0.35 3.86; H6 -2.46 -0.80 2.90; C7 -2.03 1.05 3.92; H8 -2.10 1.59 4.86; H9 -2.29 1.64 3.04; C10 0.16 -1.34 2.15; H11 -0.75 -1.93 2.22; H12 1.09 -1.85 2.42; C13 0.11 0.05 1.69; H14 -1.43 0.60 1.59; C15 1.11 1.05 2.07; H16 2.07 0.80 2.50; H17 0.78 2.09 2.18; C18 2.15 -0.57 4.39; H19 2.57 -0.96 3.46; C20 1.31 -1.46 5.08; H21 1.14 -2.44 4.62; C22 1.06 -1.40 6.56; H23 1.94 -1.83 7.09; H24 0.21 -2.06 6.80; C25 0.77 0.02 7.06; H26 0.16 -0.03 7.97; H27 1.70 0.53 7.36; C28 0.05 0.87 6.02; H29 -0.98 1.12 6.31; C30 0.69 1.75 5.13; H31 0.11 2.61 4.77; C32 2.18 1.91 5.04; H33 2.53 2.53 5.89; H34 2.43 2.49 4.14; C35 2.95 0.56 5.02; H36 3.88 0.69 4.45; H37 3.25 0.27 6.03; Ru(s) 0.32 -1.69 -0.11; Ru(s) -1.02 0.60 -0.01; Ru(s) 1.70 0.69 -0.09; O(l) 2.84 -3.24 2.53; O(l) -1.05 3.67 2.54; O(l) 5.61 1.27 2.56"}}, "notes": ["The two faces' tops are bound in unlike ways, so their difference includes a change of path.", "In RPBE the reactant lies above the free molecule at this structure, so barriers and rates from that state mean little there."], "doubts": ["The barrier to getting through the layer from the gas has no estimate here, and may be what limits this step."], "run_times": ["a search for a fragment's layers with the learned potential PET-MAD (162 atoms): 6,387 s on 16 vCPUs (Intel Xeon).", "anneals by molecular dynamics, and relaxations with a learned potential, and not DFT (124 atoms): 108 s on one shared H100.", "relaxations with a learned potential, and not DFT (124 atoms): 2 s on one shared H100.", "rev-vdW-DF2 relaxation of a slab in our DFT code, 4 runs (124 atoms): 232 to 694 s each on 16 vCPUs (AMD EPYC).", "rev-vdW-DF2 single point on a slab in our DFT code, with a search for lower electronic states, 3 runs (124 atoms): 91 to 3,045 s each on 16 vCPUs (AMD EPYC, Intel Xeon).", "a search for a fragment's poses with the learned potential PET-MAD (137 atoms): 1,658 s on 16 vCPUs (Intel Xeon).", "a search for a step's saddles with the learned potential PET-MAD, 2 runs (137 to 161 atoms): 1,842 to 3,026 s each on 16 vCPUs (AMD EPYC, Intel Xeon).", "a search for a fragment's poses among spectators with the learned potential PET-MAD (161 atoms): 446 s on 16 vCPUs (AMD EPYC).", "rev-vdW-DF2 search for a saddle and its ends in our DFT code, with the learned potential PET-MAD choosing the steps (161 atoms): 2,473 s on 16 vCPUs (AMD EPYC).", "r²SCAN+rVV10 single point on a slab in our DFT code, with a search for lower electronic states, 2 runs (124 to 161 atoms): 528 to 1,275 s each on 16 vCPUs (AMD EPYC, Intel Xeon).", "optB88-vdW single point on a slab in our DFT code, with a search for lower electronic states, 2 runs (124 to 161 atoms): 215 to 269 s each on 16 vCPUs (Intel Xeon).", "RPBE single point on a slab in our DFT code, with a search for lower electronic states, 2 runs (124 to 161 atoms): 154 to 228 s each on 16 vCPUs (AMD EPYC, Intel Xeon).", "a run of our DFT code that needed more memory (161 atoms): 421 s on 16 vCPUs (AMD EPYC).", "rev-vdW-DF2 single point on a slab in our DFT code, with a search for lower electronic states (161 atoms): 474 s on 32 vCPUs (AMD EPYC).", "rev-vdW-DF2 force constants of an adsorbate by finite differences in our DFT code, 7 runs (161 atoms): 1,674 to 4,004 s each on 16 vCPUs (AMD EPYC, Intel Xeon)."]}